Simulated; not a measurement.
{"series": "O in place of N, in a stack of amorphous HfO₂ between TiN(111) electrodes with 5.2 more O per nm², by its depth", "what_changes": "its depth", "about": "These values are gathered from the members' own records, and the series may have further members that aren't given here. A pair of members is compared in the methods that have both. The methods disagree on it if two put it in opposite orders, each by more than any stated margin, and it's otherwise too close to tell if one is within that margin. Signs are counted likewise. A percentage is null where the mean size is within the margin. Agreement between methods doesn't show that they're right.", "quantities": [{"quantity": "the formation energy at the electrode's Fermi level, with atoms from their elements, in eV", "methods_and_checks": ["Plane-wave PAW DFT, with waves that fade out about a cutoff of 510 eV and end at 561, a shifted 2×2×1 k-mesh and 0.2 eV of Gaussian smearing, extrapolated to none. The meta-GGA r²SCAN relaxed all the atoms, and so did the screened hybrid HSE06 for a defect that was put over 3.5 Å into the oxide. The other values, with the meta-GGA LAK's and the GGA PBEsol's, are single points on r²SCAN's structures. Each functional's last run had a search for lower electronic states, and a free spin unless a note says otherwise. A hybrid gives the oxide the widest gap of these, and is the least suited to the metal. Against 10 measured barriers for electrons, in stacks with stoichiometric interfaces, HSE06 was 1.34 eV off on average (42% of their size), mostly too low. That failed our check, as it did no better between like cases than predicting no change. Against 8 measured barriers for electrons, in stacks with oxidised interfaces, HSE06 was 0.80 eV off on average (25% of their size), mostly too low. That failed our check, as it did no better between like cases than predicting no change. A defect's shift of the barrier had the measured sign in 9 of 9 cases in HSE06, as a median over sites, though 7 of those medians were under 0.1 eV. No formation energy or size of a shift was checked. The members also differ in their sites' own bonding. The cell is neutral, so any charge on the defect comes from the electrodes, whose Fermi level sets it. Every value is for this cell's 8.6 × 10¹³ defects per cm², with no correction to a lone defect. Inside the oxide that density favours smaller charges, lowers a positive defect's levels and raises a negative one's. No value has vibrations or temperature. The Ti-ended electrode has taken more than the further oxygen, and has left three or four neutral O vacancies through the film, so this oxide is reduced, and most of its inner sites lie near one. "], "members": [{"member": "3.6 Å inside the electrode from interface 1, where N46 had six Ti", "note": "In r²SCAN and PBEsol the oxide's inner atoms hold a little charge at the Fermi level, in the tails of the electrode's states or in states of their own. The clean oxide has filled states of its own in its gap, 0.7 and 1.3 eV under the Fermi level in r²SCAN. With a free spin HSE06 makes a false magnet of this electrode (0.12 μB on its average atom), so its values here have no spin.", "HSE06": -1.73, "LAK": -1.86, "r²SCAN": -1.83, "PBEsol": -1.73}, {"member": "1.1 Å inside the electrode from interface 1, where N79 had six Ti", "note": "In r²SCAN and PBEsol the oxide's inner atoms hold a little charge at the Fermi level, in the tails of the electrode's states or in states of their own. The clean oxide has filled states of its own in its gap, 0.7 and 1.3 eV under the Fermi level in r²SCAN. With a free spin HSE06 makes a false magnet of this electrode (0.12 μB on its average atom), so its values here have no spin.", "HSE06": -1.17, "LAK": -1.3, "r²SCAN": -1.26, "PBEsol": -1.17}], "agreement": {"margin": 0.05, "all methods": {"on_each_member's_sign": {"agree": 2, "disagree": 0}, "on_each_pair's_order": {"agree": 1, "disagree": 0}}, "LAK against HSE06": {"on_each_member's_sign": {"agree": 2, "disagree": 0}, "on_each_pair's_order": {"agree": 1, "disagree": 0}, "mean_difference": -0.13, "mean_absolute_difference_as_percent_of_the_mean_size": 9.0, "mean_absolute_difference_in_changes_between_members_as_percent_of_their_mean_size": 0.0}, "r²SCAN against HSE06": {"on_each_member's_sign": {"agree": 2, "disagree": 0}, "on_each_pair's_order": {"agree": 1, "disagree": 0}, "mean_difference": -0.095, "mean_absolute_difference_as_percent_of_the_mean_size": 6.6, "mean_absolute_difference_in_changes_between_members_as_percent_of_their_mean_size": 1.8}, "PBEsol against HSE06": {"on_each_member's_sign": {"agree": 2, "disagree": 0}, "on_each_pair's_order": {"agree": 1, "disagree": 0}, "mean_difference": 0.0, "mean_absolute_difference_as_percent_of_the_mean_size": 0.0, "mean_absolute_difference_in_changes_between_members_as_percent_of_their_mean_size": 0.0}}}, {"quantity": "the shift of the electron barrier at the nearer interface, in eV", "methods_and_checks": ["Plane-wave PAW DFT, with waves that fade out about a cutoff of 510 eV and end at 561, a shifted 2×2×1 k-mesh and 0.2 eV of Gaussian smearing, extrapolated to none. The meta-GGA r²SCAN relaxed all the atoms, and so did the screened hybrid HSE06 for a defect that was put over 3.5 Å into the oxide. The other values, with the meta-GGA LAK's and the GGA PBEsol's, are single points on r²SCAN's structures. Each functional's last run had a search for lower electronic states, and a free spin unless a note says otherwise. A hybrid gives the oxide the widest gap of these, and is the least suited to the metal. Against 10 measured barriers for electrons, in stacks with stoichiometric interfaces, HSE06 was 1.34 eV off on average (42% of their size), mostly too low. That failed our check, as it did no better between like cases than predicting no change. Against 8 measured barriers for electrons, in stacks with oxidised interfaces, HSE06 was 0.80 eV off on average (25% of their size), mostly too low. That failed our check, as it did no better between like cases than predicting no change. A defect's shift of the barrier had the measured sign in 9 of 9 cases in HSE06, as a median over sites, though 7 of those medians were under 0.1 eV. No formation energy or size of a shift was checked. The members also differ in their sites' own bonding. The cell is neutral, so any charge on the defect comes from the electrodes, whose Fermi level sets it. Every value is for this cell's 8.6 × 10¹³ defects per cm², with no correction to a lone defect. Inside the oxide that density favours smaller charges, lowers a positive defect's levels and raises a negative one's. No value has vibrations or temperature. The Ti-ended electrode has taken more than the further oxygen, and has left three or four neutral O vacancies through the film, so this oxide is reduced, and most of its inner sites lie near one. "], "members": [{"member": "3.6 Å inside the electrode from interface 1, where N46 had six Ti", "note": "In r²SCAN and PBEsol the oxide's inner atoms hold a little charge at the Fermi level, in the tails of the electrode's states or in states of their own. The clean oxide has filled states of its own in its gap, 0.7 and 1.3 eV under the Fermi level in r²SCAN. With a free spin HSE06 makes a false magnet of this electrode (0.12 μB on its average atom), so its values here have no spin.", "HSE06": -0.01, "LAK": -0.01, "r²SCAN": -0.01, "PBEsol": 0.0}, {"member": "1.1 Å inside the electrode from interface 1, where N79 had six Ti", "note": "In r²SCAN and PBEsol the oxide's inner atoms hold a little charge at the Fermi level, in the tails of the electrode's states or in states of their own. The clean oxide has filled states of its own in its gap, 0.7 and 1.3 eV under the Fermi level in r²SCAN. With a free spin HSE06 makes a false magnet of this electrode (0.12 μB on its average atom), so its values here have no spin.", "HSE06": 0.01, "LAK": 0.01, "r²SCAN": 0.01, "PBEsol": 0.01}], "agreement": {"margin": 0.02, "all methods": {"on_each_member's_sign": {"agree": 0, "disagree": 0, "too_close_to_tell": 2}, "on_each_pair's_order": {"agree": 0, "disagree": 0, "too_close_to_tell": 1}}, "LAK against HSE06": {"on_each_member's_sign": {"agree": 0, "disagree": 0, "too_close_to_tell": 2}, "on_each_pair's_order": {"agree": 0, "disagree": 0, "too_close_to_tell": 1}, "mean_difference": 0.0, "mean_absolute_difference_as_percent_of_the_mean_size": null, "mean_absolute_difference_in_changes_between_members_as_percent_of_their_mean_size": null}, "r²SCAN against HSE06": {"on_each_member's_sign": {"agree": 0, "disagree": 0, "too_close_to_tell": 2}, "on_each_pair's_order": {"agree": 0, "disagree": 0, "too_close_to_tell": 1}, "mean_difference": 0.0, "mean_absolute_difference_as_percent_of_the_mean_size": null, "mean_absolute_difference_in_changes_between_members_as_percent_of_their_mean_size": null}, "PBEsol against HSE06": {"on_each_member's_sign": {"agree": 0, "disagree": 0, "too_close_to_tell": 2}, "on_each_pair's_order": {"agree": 0, "disagree": 0, "too_close_to_tell": 1}, "mean_difference": 0.005, "mean_absolute_difference_as_percent_of_the_mean_size": null, "mean_absolute_difference_in_changes_between_members_as_percent_of_their_mean_size": null}}}]}